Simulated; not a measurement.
{"formula": "Ti2V2Zn", "space_group": "I4/mmm", "property": "electric field gradients and quadrupole couplings", "method": {"name": "r²SCAN", "program": "dft", "known_error": "In our tests on 74 crystals, none a known magnet or with a U, 83 quadrupole couplings lay typically 10% from the measured ones, but small ones can be far off, and in four salts with nearly degenerate d orbitals Fe's Mössbauer splittings were mostly 1.6 to 3 times too large."}, "notes": ["The gradients are for atoms at rest. Vzz is the tensor's principal value of largest size. A coupling is the size of eQVzz/h, for the isotope's tabulated quadrupole moment Q (Stone, IAEA, INDC(NDS)-0833, 2021).", "The gradients are those of the magnetic state, whose order, uneven filling of the orbitals or slight distortion can give a site a gradient or an asymmetry that the structure's symmetry forbids. Where it makes a site's atoms differ, the largest is given. An NQR line leaves out the hyperfine field of that order, which would split it.", "The remaining notes are on the crystal's structure and ground state.", "r²SCAN can give a metal moments that are too large, or that the real one lacks, and can choose the wrong order."], "caution": "Some of these results are doubtful; see the notes after them.", "values": {"sites": {"Ti": {"Vzz_1e21_V_per_m2": 1.14, "asymmetry": 0.14, "isotope": "49Ti", "quadrupole_coupling_size_MHz": 6.82, "highest_NQR_line_MHz": 1.46}, "V": {"Vzz_1e21_V_per_m2": 2.06, "asymmetry": 0.2, "Vzz_axis": "along c", "isotope": "51V", "quadrupole_coupling_size_MHz": 2.59, "highest_NQR_line_MHz": 0.552}, "Zn": {"Vzz_1e21_V_per_m2": -1.42, "asymmetry": 0.23, "isotope": "67Zn", "quadrupole_coupling_size_MHz": 4.19, "highest_NQR_line_MHz": 1.24}}}, "structure": {"cell": {"a": 3.115, "c": 15.575}, "sites": [["Ti", "4e", 0, 0, 0.3959], ["V", "4e", 0, 0, 0.2054], ["Zn", "2a", 0, 0, 0]], "relaxed_in": "r²SCAN", "starting_structure": "a guess, made by putting other elements into another crystal's structure, and relaxing or resizing it with learned potentials"}, "ground_state": {"method": "r²SCAN", "program": "dft", "energy_above_hull_meV_per_atom": 13, "magnetic_order": "antiferromagnetic"}, "notes_on_the_results": {"notes": ["By Löwdin's projections, V's d orbitals hold 4.00 electrons, and dxy + dx²−y² − (dxz + dyz)/2 − dz² is 0.00, with z along the axis of Vzz. These counts move charge from anions to cations, so they compare only between sites with like neighbours, and to about 0.03 electron. A positive imbalance makes Vzz more positive, but uneven p orbitals, which aren't counted, often outweigh it.", "At Ti and Zn, a coarser mesh of k-points may change the gradient by up to a quarter, or by 0.04 × 10²¹ V/m² where it is small.", "The remaining notes are on the crystal's structure and ground state.", "In its magnetic order, a distortion strains the crystal by up to 1.2%, which is averaged out in the structure that is given."]}, "run_times": {"this_property": ["r²SCAN single point with electric field gradients, 2 runs (10 atoms, spin-polarised): 48 s (1,200 k-points) and 75 s (2,688 k-points) on 16 vCPUs (AMD EPYC).", "r²SCAN single point (10 atoms, 576 k-points, spin-polarised): 31 s on 16 vCPUs (AMD EPYC).", "Together these used 41 vCPU-minutes."]}}